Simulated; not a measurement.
{"material": "amorphous W₅₆N₃₉Zr₅", "nominal_atomic_percent": {"N": 39.0, "W": 56.0, "Zr": 5.0}, "how_its_cells_were_made": "The learned potential PET-MAD-S 1.6 cooled 6 melts of about 100 atoms (starting temperature 4100 to 4500 K) at 90 to 98 K/ps, with its pressure corrected to DFT's, to 45% of their starting temperature, and then to 300 K in a few ps. VASP, in r²SCAN at one k-point, without spin, then relaxed each glass's atoms and volume at 0 K. Springs keep nitrogen atoms from pairing while a cell is hot, so a real melt might lose that nitrogen as gas. So fast a quench leaves more disorder than a real glass has, and the composition may really crystallise or unmix.", "cell": "Number 1 of 6. One cell's values scatter about the glass's.", "atoms_in_the_cell": {"N": 38, "W": 55, "Zr": 5}, "structure": {"method": "A learned potential's quench, relaxed in r²SCAN by VASP.", "cubic_cell_side_angstrom": 10.898, "positions_angstrom": {"N": [[6.72, 5.98, 6.05], [8.8, 7.06, 0.8], [9.05, 3.32, 10.06], [6.05, 8.07, 2.7], [1.44, 3.1, 0.39], [2.62, 6.43, 10.07], [0.11, 5.22, 1.7], [9.12, 7.21, 4.11], [0.98, 8.16, 1.46], [0.29, 9.56, 6.02], [4.43, 9.6, 0.21], [2.17, 4.39, 2.84], [8.34, 3.82, 6.59], [8.86, 1.94, 1.33], [0.09, 5.02, 10.14], [8.19, 5.46, 8.61], [0.81, 3.19, 5.32], [9.04, 9.31, 2.29], [6.7, 10.57, 1.37], [10.01, 10.68, 10.77], [10.06, 6.23, 6.45], [6.22, 5.08, 1.15], [5.76, 9.05, 7.39], [2.23, 7.22, 4.03], [6.27, 7.49, 10.6], [6.85, 1.65, 9.53], [3.15, 9.95, 3.28], [3.92, 3.88, 10.7], [3.16, 0.97, 6.7], [10.41, 2.09, 7.75], [6.1, 4.33, 9.43], [0.3, 10.33, 3.41], [8.34, 0.08, 7.84], [2.72, 0.77, 0.92], [10.13, 8.23, 9.52], [1.46, 4.04, 7.86], [8.32, 8.18, 7.58], [3.57, 6.97, 1.69]], "W": [[6.71, 4.55, 7.57], [10.13, 8.7, 0.67], [6.94, 6.86, 1.42], [0.27, 6.84, 4.75], [9.87, 0.25, 2.04], [9.0, 3.03, 3.02], [1.01, 5.92, 7.21], [5.1, 5.08, 4.92], [2.06, 10.13, 7.02], [4.73, 9.16, 5.49], [3.13, 10.73, 9.85], [2.89, 8.25, 0.24], [0.25, 4.28, 3.58], [4.79, 10.66, 2.38], [0.64, 1.36, 4.11], [0.84, 1.13, 0.11], [1.56, 2.2, 6.92], [4.47, 5.55, 9.43], [1.54, 6.44, 2.28], [10.16, 0.2, 6.83], [7.22, 9.75, 3.18], [6.96, 1.51, 2.37], [5.8, 0.26, 10.64], [3.48, 4.64, 7.3], [1.59, 10.13, 1.74], [7.06, 2.94, 5.15], [1.68, 9.18, 4.47], [4.58, 2.46, 6.36], [7.01, 7.22, 4.4], [4.81, 2.52, 3.43], [10.38, 3.52, 0.61], [3.0, 7.0, 5.93], [9.85, 2.79, 5.85], [2.08, 4.31, 9.77], [3.15, 0.69, 4.64], [8.72, 5.37, 5.18], [4.27, 1.98, 0.73], [5.92, 0.51, 4.94], [9.72, 9.15, 4.43], [4.7, 10.79, 7.69], [2.77, 3.67, 4.71], [5.26, 8.58, 9.42], [6.87, 4.55, 3.0], [2.89, 7.96, 8.49], [2.06, 2.4, 2.25], [8.6, 0.84, 4.65], [10.29, 8.24, 7.27], [0.63, 9.82, 9.41], [0.68, 6.79, 9.55], [5.42, 7.07, 7.08], [4.92, 2.73, 9.13], [7.71, 9.57, 6.4], [4.34, 7.24, 3.55], [6.87, 1.38, 7.47], [9.3, 5.99, 2.56]], "Zr": [[4.06, 4.78, 1.81], [9.86, 4.24, 8.39], [8.11, 7.21, 9.45], [7.17, 3.35, 0.13], [9.13, 1.2, 9.49]]}}, "density": {"method": "The volume that VASP's r²SCAN gave after the learned potential's quench.", "known_error": "Against 31 measured amorphous metals it was 3% high on average, and its root-mean-square error in a change was 9%.", "g_per_cm3": 14.2}, "resistivity": {"method": "Calculated by the Kubo–Greenwood formula, in r²SCAN without spin, by our plane-wave PAW DFT code, at 500 eV on a shifted 3×3×3 mesh. The formula's delta function is broadened to a half-width of 0.1 eV at 1/e of its height. The conductivity is averaged over the axes. The structure is VASP's relaxed one, with no thermal motion, so the temperature enters only by the Fermi function. Spin–orbit coupling, localisation beyond the cell, and a real sample's impurities, voids and surfaces are left out.", "known_error": "It narrowly missed our bar on 93 measured amorphous metals with under 40% of Mn, Fe and Co. It was about 10% low on average, and the root-mean-square error of the logarithm was 26% (32% among films), against 53% for one constant. By a split made afterwards, the 71 that are based on transition metals give 21% against 28%, with 83% of clearly different pairs in the right order, where our bar is 85%. All ten that measure over 300 µΩ cm came out at 0.4 to 0.7 of that. Only one of the 93 held nitrogen, and none was a boride or phosphide of an early transition metal.", "cautions": ["Some of these results are doubtful; see the notes after them."], "at_300_k_microohm_cm": 275.0, "at_other_broadenings_microohm_cm": {"0.05 eV": 342.0, "0.2 eV": 265.0, "0.4 eV": 241.0}, "notes_on_the_results": {"cautions": ["In this cell, the program found no broadening at which the conductivity is level at 300 K.", "Halving or doubling the broadening changes it by over a fifth, so it isn't converged.", "The ten checked alloys that were calculated at over 200 µΩ cm came out at 0.5 to 1.4 of their measured values, and mostly too low."]}}, "density_of_states": {"method": "Our sums over the same levels, in r²SCAN without spin, by our plane-wave PAW DFT code, each broadened by exp(−x²/s²) with s = 0.15 eV, and counting both spins.", "known_error": "It wasn't checked against measurements. A measured Sommerfeld coefficient is larger than the bare one, by the electrons' coupling to vibrations and spins.", "at_the_fermi_level_per_ev_and_atom": 0.38}, "run_times": ["r²SCAN ground state and Kubo–Greenwood sums in our DFT code (98 atoms): 170 s on 16 vCPUs (AMD EPYC)."]}